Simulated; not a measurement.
{"formula": "Fe3Ru", "space_group": "P4/mmm", "property": "Bader charges", "method": {"name": "r²SCAN, with Bader's analysis of the density", "program": "our DFT code", "known_error": "In our tests on over 100 crystals, our DFT code's and VASP's mean charges of an element differed by 0.01 e in the median, and by about 0.3 e at most, in perchlorates, where our DFT code's match a calculation with all the electrons."}, "notes": ["Sites are numbered by element in the order of the structure's list, and are given only where an element's atoms differ by 0.05 e or more.", "A Bader charge is not an oxidation state: in a salt it's usually smaller, and in an alloy it also counts how the atoms share the space.", "Our own script averages the atoms' charges, and gives any maximum of the density on a bond between two like atoms of a non-metal or metalloid to those atoms.", "Electrons between the atoms, as in an electride, count as an atom's unless the density has a maximum there.", "The remaining notes are on the crystal's structure and ground state.", "r²SCAN puts the magnetic metals Cr, Fe and Co too low in energy beside many of their compounds, so one that has been made can seem unstable, most of all where that element is among its competing phases.", "r²SCAN can give a metal moments that are too large, or that the real one lacks, and can choose the wrong order."], "values": {"mean_charges_e": {"Fe": 0.18, "Ru": -0.54}, "charges_of_unlike_sites_e": {"Fe1": 0.05, "Fe2": 0.25}, "mean_basin_volumes_Å3": {"Fe": 11.3, "Ru": 15.8}}, "structure": {"cell": {"a": 2.906, "c": 5.873}, "sites": [["Fe", "1a", 0, 0, 0], ["Fe", "2h", 0.5, 0.5, 0.2438], ["Ru", "1b", 0, 0, 0.5]], "relaxed_in": "r²SCAN", "starting_structure": "a calculated one from the Alexandria database"}, "ground_state": {"method": "r²SCAN", "program": "our DFT code", "energy_above_hull_meV_per_atom": 16, "magnetic_order": "ferromagnetic"}, "run_times": {"this_property": ["Our DFT code, r²SCAN single point with Bader charges (4 atoms, 4,096 k-points, spin-polarised): 2.1 min on 4 vCPUs (Intel Xeon)."]}}